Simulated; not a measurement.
{"formula": "Pb3TiO5", "space_group": "P2_1", "property": "electronic permittivity and Born charges", "method": {"name": "HSE06 perturbation theory, with the ions held, on the structure from r²SCAN", "program": "dft", "known_error": "In our tests of HSE06 on 19 crystals without moments, the electronic permittivity was typically 2% from the measured one, and at worst 35% too low."}, "notes": ["Those differ slightly, which adds to the error of any difference between the runs, and can by itself fail a check.", "The indices and the reflectance, at normal incidence, hold well below the gap and above the vibrations, and the polarisability is by Clausius and Mossotti's relation. A single permittivity is a mean over directions, and the single index and the reflectance follow from the mean electronic permittivity. The principal indices are listed lowest first, and the birefringence is their spread.", "Tensors have x along a and y in the plane of a and b, and a Born tensor is that of the atom at its site's listed position, with a row for each direction of the field. An element's sites are numbered in the structure's order.", "The structure's stability wasn't tested in HSE06.", "The values leave out spin–orbit coupling.", "The remaining notes are on the crystal's structure and ground state.", "In a wide-gap oxide of Ti, V, Nb, Ta, Mo or W, the gap in r²SCAN is typically 0 to 15% below the measured edge of absorption, by our tests.", "With spin–orbit coupling a gap in r²SCAN is usually too narrow, so it needn't be nearer the real one than the gap without."], "caution": "Some of these results are doubtful; see the notes after them.", "structure": {"cell": {"a": 5.459, "b": 10.56, "c": 5.65, "beta": 93.63}, "sites": [["Pb", "2a", 0.0222, 0, 0.0096], ["Pb", "2a", 0.0091, 0.2711, 0.5024], ["Pb", "2a", 0.4727, 0.5167, 0.5488], ["Ti", "2a", 0.4714, 0.2793, 0.0465], ["O", "2a", 0.1436, 0.9558, 0.3947], ["O", "2a", 0.2014, 0.8154, 0.9011], ["O", "2a", 0.3266, 0.3598, 0.7862], ["O", "2a", 0.3191, 0.3471, 0.2959], ["O", "2a", 0.4117, 0.1117, 0.0399]], "relaxed_in": "r²SCAN", "starting_structure": "a calculated one from the Open Quantum Materials Database"}, "values": {"electronic_permittivity": 4.77, "refractive_index": 2.18, "principal_refractive_indices": [2.13, 2.204, 2.217], "birefringence": 0.088, "reflectance_below_the_gap": 0.138, "electronic_polarisability_Å3_per_formula_unit": 21.6, "electronic_permittivity_tensor": [[4.82, 0, 0.17], [0, 4.86, 0], [0.17, 0, 4.63]], "born_charges_e": [{"site": "Pb1", "mean": 3.01, "tensor": [[3.16, 0.02, 0.13], [0.48, 3.0, 0.07], [0.25, 0.36, 2.87]]}, {"site": "Pb2", "mean": 3.06, "tensor": [[3.09, -0.17, 0.13], [-0.12, 2.9, 0.26], [0.04, 0.48, 3.18]]}, {"site": "Pb3", "mean": 3.01, "tensor": [[3.16, 0.55, 0.37], [0.31, 2.86, 0.43], [0.36, 0.2, 3.01]]}, {"site": "Ti", "mean": 4.25, "tensor": [[4.18, -0.3, 0.03], [0.11, 4.58, -0.12], [0.11, -0.24, 3.99]]}, {"site": "O1", "mean": -2.66, "tensor": [[-2.93, -1.02, -0.36], [-1.03, -2.6, 0.54], [-0.34, 0.65, -2.45]]}, {"site": "O2", "mean": -2.62, "tensor": [[-3.7, 0.89, -0.6], [1.14, -2.12, -0.3], [-0.34, -0.56, -2.03]]}, {"site": "O3", "mean": -2.76, "tensor": [[-2.39, 0.01, -0.57], [0.23, -2.35, 0.99], [-0.86, 1.0, -3.54]]}, {"site": "O4", "mean": -2.68, "tensor": [[-2.64, -0.09, 1.11], [-0.05, -2.18, -0.73], [0.96, -0.83, -3.22]]}, {"site": "O5", "mean": -2.61, "tensor": [[-1.93, -0.56, -0.24], [-0.95, -4.11, 0.38], [-0.18, 0.23, -1.81]]}]}, "ground_state": {"method": "r²SCAN", "program": "dft", "energy_above_hull_meV_per_atom": 32, "magnetic_order": "none"}, "notes_on_the_results": {"notes": ["The field's k-mesh was a little too coarse. So HSE06's response is corrected by two thirds of the change that r²SCAN shows from that mesh to a converged one, since HSE06's electronic permittivity changed by about that share in our tests. Uncorrected, the mean electronic permittivity is 4.67."]}, "run_times": {"this_property": ["HSE06 single point (18 atoms, 8 k-points): 19 s on 16 vCPUs (AMD EPYC).", "HSE06 DFPT permittivity and Born charges with their ground state (18 atoms, 8 k-points): 8.2 min on 16 vCPUs (AMD EPYC).", "r²SCAN DFPT permittivity and Born charges with their ground state (18 atoms, 8 k-points): 59 s on 16 vCPUs (AMD EPYC).", "r²SCAN DFPT permittivity and Born charges with their ground state (18 atoms, 36 k-points, further k-points of its own for the field's response): 4 s on one H100 GPU.", "Together these used 2.5 vCPU-hours and 4 s of an H100."]}}